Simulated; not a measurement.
{"material": "amorphous SiO₂/largely crystalline HfO₂ with an oxide layer of 50% Ba and 50% Mg", "family": "dipole layers between amorphous silica and largely crystalline hafnia", "design": {"dopant": "Ba", "codopant": "Mg", "share": 50}, "added_cations_1e14_per_cm2": {"Ba": 3.63, "Mg": 3.63}, "method": "Learned potentials made this structure. NEP89 quenched the two films, and PET-MAD relaxed them, and then, with every mass set to 25 u, melted the middle of the stack at 5000 K, held it at 3200 K for 4.5 ps, cooled it to 1400 K in 9 ps and then to 100 K, and relaxed it. r²SCAN at 500 eV (PAW, Γ point, dipole correction) then relaxed it for up to 12 steps, towards 0.12 eV/Å. Atoms tagged 0 stayed where the potentials put them, and those tagged 2 moved as one body. The undoped stacks' and crystalline oxides' values were calculated beforehand in the DFT code, with the same PAW files. A threshold shift is the vacuum step of a blank, which is the same stack with a layer of HfO₂, less this stack's.", "check_against_measurements": "This method missed its check: for six elements, differences between mean shifts were 0.32 V off, where 0.25 was allowed and predicting no change gives 0.44. That supports a large change's direction, and not its size. The other quantities are unchecked. No measured shift was compared for Ba.", "limits": "There is no silicon channel, gate metal or fixed charge, and the layer was put at the interface by hand. The potentials have no explicit long-range electrostatics. PET-MAD's energies favour large dipoles more than r²SCAN's do, so it probably exaggerates differences between layers. The slab's free faces can set its gap. The melt's height is fixed by an assumed volume for each oxide, which the added thickness mostly repeats.", "note": "This is one small glass. Its step scatters from glass to glass by 0.6 to 1.2 V, depending on the layer, so only the mean of many is a prediction. A state's shares are as the DFT code divides it among the atoms, and another division would give other shares.", "zero_of_the_shifts": "The blank only adds HfO₂ to HfO₂, which should shift nothing, yet its vacuum step lies 0.26 ± 0.05 V from that of the stack with no layer, for an unknown cause. So the zero of these shifts is unsure by about that much, and those from the blank were mostly more negative than the measured ones.", "threshold_shift_of_all_cells_V": {"mean": -0.983, "standard_error": 0.074, "cells": 128, "mean_from_the_stack_with_no_layer": -0.718}, "r2SCAN": {"vacuum_step_hafnia_less_silica_eV": -0.133, "slab_gap_eV": 3.796, "highest_filled_state_shares": {"O": 0.95, "Si": 0.02, "Hf": 0.0, "Mg": 0.0, "Ba": 0.02}, "lowest_empty_state_shares": {"O": 0.65, "Si": 0.3, "Hf": 0.01, "Mg": 0.01, "Ba": 0.03}, "threshold_shift_V": -1.285, "largest_force_left_eV_per_angstrom": 0.446, "dopants": {"Ba": {"effective_coordination_number": 5.66, "oxygen_bond_angstrom": 2.727, "share_of_its_oxygens_on_Si": 0.7, "share_of_its_oxygens_on_Hf": 0.52}, "Mg": {"effective_coordination_number": 4.33, "oxygen_bond_angstrom": 2.059, "share_of_its_oxygens_on_Si": 0.78, "share_of_its_oxygens_on_Hf": 0.67}}, "Si_O_Si_bridges": 38, "oxygens_on_one_Si": 21, "O_O_bonds": 0}, "structure_from_the_learned_potentials": {"cell_angstrom": [10.5, 10.5, 29.0], "elements": "O O O O O O Si O O O O O Si Si O O Si O O Si O O Si Si O O O Si O Si Si O O O O O Si O O O Si O O Si Si Si O Si Si Si Si Si O O Si Si O O O O O Si O O Si O O O O O O O Hf O Hf Hf O Hf Hf Hf O Hf O O O O O O O Hf Hf O Hf Hf O O O O Hf O O O Hf O O O O Hf O O O O O Hf O O O Hf Hf Hf O Hf O O O Hf Hf O O O O O O O O O O Hf Hf O O O Hf O Mg O O Ba O O O Ba Ba O Mg Mg Mg Ba O O", "tags": "1101110100001111010000111111010101100110101000101111100111111001100000012111212122221221212121112122112121121112211121111222212211221222212111221111111111111111", "positions_angstrom": [[9.689, 3.604, 10.581], [2.697, 0.566, 13.02], [5.738, 10.232, 6.331], [2.635, 5.115, 16.411], [9.968, 0.602, 13.637], [4.145, 1.024, 10.83], [6.43, 6.566, 7.559], [2.221, 7.333, 11.619], [1.25, 0.537, 7.444], [0.655, 1.933, 5.324], [3.642, 8.702, 6.769], [6.142, 5.999, 9.081], [3.955, 5.713, 15.606], [4.925, 6.485, 10.036], [10.051, 1.185, 9.056], [5.355, 9.456, 9.975], [0.728, 7.141, 7.96], [1.648, 2.354, 9.841], [9.621, 7.134, 5.413], [8.644, 1.46, 8.298], [10.139, 5.967, 7.718], [3.02, 0.403, 5.651], [2.5, 5.738, 11.458], [8.656, 5.206, 14.846], [7.77, 8.929, 11.173], [7.262, 4.088, 11.425], [7.588, 10.259, 13.726], [10.498, 1.041, 16.412], [0.461, 9.756, 5.218], [6.187, 8.794, 11.219], [0.999, 1.764, 8.481], [2.524, 5.205, 12.985], [2.16, 6.698, 7.308], [0.85, 7.501, 9.528], [3.4, 7.357, 18.018], [4.944, 6.432, 6.845], [1.363, 0.512, 5.828], [8.282, 1.667, 11.92], [6.529, 1.317, 15.582], [7.773, 0.113, 8.072], [3.992, 10.318, 9.763], [8.379, 9.39, 5.902], [7.793, 2.397, 9.331], [7.14, 9.61, 6.959], [4.124, 10.233, 6.708], [3.674, 7.267, 7.48], [3.929, 2.962, 12.492], [10.28, 2.947, 6.308], [1.442, 8.504, 10.709], [5.975, 10.114, 13.825], [3.993, 1.315, 12.409], [8.186, 2.879, 10.872], [1.353, 4.883, 10.707], [0.056, 8.493, 7.365], [9.87, 8.713, 5.912], [3.281, 3.912, 13.608], [0.951, 2.76, 12.329], [0.25, 9.088, 11.588], [2.311, 3.144, 14.622], [5.454, 9.204, 12.587], [10.275, 5.402, 14.684], [9.252, 5.818, 6.361], [8.962, 2.128, 6.846], [3.934, 5.428, 10.742], [0.772, 3.345, 10.863], [9.746, 4.379, 5.717], [3.961, 7.389, 9.075], [6.796, 8.162, 7.622], [7.65, 5.815, 6.767], [4.055, 0.388, 8.202], [0.745, 3.134, 7.624], [2.569, 9.541, 10.082], [5.28, 6.746, 22.252], [6.432, 8.191, 17.837], [3.383, 2.714, 19.616], [5.518, 1.11, 17.259], [5.279, 2.862, 23.725], [6.615, 8.962, 19.679], [3.529, 4.158, 23.355], [1.177, 1.512, 13.861], [1.78, 2.862, 23.727], [7.031, 9.409, 23.352], [0.03, 0.379, 21.966], [7.029, 2.908, 21.77], [8.56, 3.732, 19.41], [5.282, 8.114, 23.723], [5.279, 0.054, 23.777], [5.301, 7.252, 20.129], [3.528, 2.907, 21.77], [0.097, 7.699, 18.874], [3.53, 9.408, 23.352], [5.229, 1.017, 13.412], [7.027, 4.158, 23.355], [10.189, 4.651, 19.893], [1.799, 1.349, 20.196], [0.384, 5.602, 18.232], [3.53, 0.38, 21.963], [9.176, 6.473, 20.039], [8.778, 6.744, 22.253], [0.033, 8.158, 21.766], [8.169, 5.755, 16.261], [0.08, 8.042, 16.974], [0.03, 9.406, 23.354], [1.65, 3.962, 19.628], [3.531, 5.63, 21.966], [8.067, 3.626, 14.471], [5.236, 1.948, 20.21], [1.779, 6.744, 22.25], [7.89, 6.01, 13.609], [6.34, 2.814, 17.918], [4.087, 4.492, 19.017], [8.78, 8.113, 23.724], [8.779, 0.055, 23.782], [7.166, 2.188, 19.584], [10.441, 2.463, 15.571], [1.583, 9.332, 19.153], [0.031, 2.906, 21.773], [8.28, 1.55, 14.57], [0.056, 0.242, 19.725], [2.499, 5.52, 18.504], [4.894, 9.769, 19.953], [5.281, 1.495, 22.252], [3.531, 8.157, 21.768], [1.779, 5.304, 23.778], [5.279, 5.304, 23.779], [4.768, 8.162, 16.593], [1.78, 1.494, 22.254], [8.781, 2.863, 23.727], [1.86, 6.85, 20.063], [9.276, 9.186, 19.328], [8.776, 5.304, 23.781], [7.028, 5.63, 21.965], [9.02, 0.469, 16.179], [7.033, 8.158, 21.767], [1.779, 8.112, 23.722], [7.032, 0.382, 21.964], [1.781, 0.053, 23.78], [3.469, 8.432, 19.716], [0.029, 4.158, 23.356], [0.42, 1.14, 17.96], [6.841, 0.335, 18.617], [8.892, 1.266, 20.207], [8.782, 1.495, 22.256], [0.027, 5.63, 21.967], [2.369, 0.287, 17.568], [5.23, 6.081, 16.483], [4.512, 4.655, 14.427], [8.725, 6.368, 11.175], [3.602, 1.843, 17.818], [1.315, 0.293, 15.748], [5.785, 7.192, 11.189], [6.708, 5.428, 18.416], [1.172, 7.941, 14.599], [5.646, 9.254, 15.156], [0.945, 4.224, 15.665], [6.676, 4.455, 13.237], [9.011, 10.277, 12.027], [8.239, 8.388, 15.95], [3.515, 7.215, 15.118], [4.084, 9.891, 17.293]]}, "structure_after_r2SCAN": {"cell_angstrom": [10.5, 10.5, 29.0], "elements": "O O O O O O Si O O O O O Si Si O O Si O O Si O O Si Si O O O Si O Si Si O O O O O Si O O O Si O O Si Si Si O Si Si Si Si Si O O Si Si O O O O O Si O O Si O O O O O O O Hf O Hf Hf O Hf Hf Hf O Hf O O O O O O O Hf Hf O Hf Hf O O O O Hf O O O Hf O O O O Hf O O O O O Hf O O O Hf Hf Hf O Hf O O O Hf Hf O O O O O O O O O O Hf Hf O O O Hf O Mg O O Ba O O O Ba Ba O Mg Mg Mg Ba O O", "tags": "1101110100001111010000111111010101100110101000101111100111111001100000012111212122221221212121112122112121121112211121111222212211221222212111221111111111111111", "positions_angstrom": [[9.874, 3.632, 10.513], [3.196, 0.655, 12.96], [5.738, 10.232, 6.331], [3.189, 5.312, 16.103], [10.455, 0.641, 13.429], [4.242, 1.21, 10.622], [6.43, 6.566, 7.559], [2.361, 7.355, 11.566], [1.25, 0.537, 7.444], [0.655, 1.933, 5.324], [3.642, 8.702, 6.769], [6.142, 5.999, 9.081], [4.513, 5.902, 15.322], [5.0, 6.577, 10.061], [10.062, 1.164, 9.041], [5.389, 9.516, 10.104], [0.728, 7.141, 7.96], [1.719, 2.338, 9.801], [9.621, 7.134, 5.413], [8.644, 1.46, 8.298], [10.139, 5.967, 7.718], [3.02, 0.403, 5.651], [2.658, 5.758, 11.453], [9.156, 5.338, 14.652], [7.895, 8.996, 11.081], [7.484, 4.171, 11.418], [8.048, 10.298, 13.648], [10.936, 1.152, 16.242], [0.461, 9.756, 5.218], [6.316, 8.897, 11.324], [0.999, 1.764, 8.481], [2.766, 5.29, 12.995], [2.16, 6.698, 7.308], [0.904, 7.513, 9.512], [4.074, 7.363, 17.766], [4.944, 6.432, 6.845], [1.363, 0.512, 5.828], [8.595, 1.784, 11.982], [6.94, 1.496, 15.06], [7.773, 0.113, 8.072], [4.057, 10.372, 9.761], [8.379, 9.39, 5.902], [7.872, 2.399, 9.388], [7.14, 9.61, 6.959], [4.124, 10.233, 6.708], [3.674, 7.267, 7.48], [4.161, 3.122, 12.277], [10.28, 2.947, 6.308], [1.552, 8.503, 10.674], [6.434, 10.533, 13.831], [4.354, 1.498, 12.202], [8.382, 2.95, 10.88], [1.529, 4.926, 10.66], [0.056, 8.493, 7.365], [9.87, 8.713, 5.912], [3.656, 4.014, 13.494], [1.22, 2.88, 12.307], [0.358, 9.042, 11.561], [2.803, 3.183, 14.557], [5.836, 9.328, 12.798], [10.765, 5.51, 14.426], [9.252, 5.818, 6.361], [8.962, 2.128, 6.846], [4.084, 5.463, 10.751], [0.946, 3.393, 10.837], [9.746, 4.379, 5.717], [3.961, 7.389, 9.075], [6.796, 8.162, 7.622], [7.65, 5.815, 6.767], [4.055, 0.388, 8.202], [0.745, 3.134, 7.624], [2.638, 9.588, 10.088], [5.932, 6.88, 21.922], [7.024, 8.286, 17.521], [4.03, 2.788, 19.284], [6.094, 1.157, 16.889], [5.931, 2.996, 23.396], [7.331, 9.055, 19.384], [4.181, 4.292, 23.026], [1.638, 1.568, 13.75], [2.432, 2.996, 23.398], [7.683, 9.543, 23.023], [0.682, 0.513, 21.637], [7.682, 3.042, 21.441], [9.206, 3.803, 19.051], [5.934, 8.248, 23.394], [5.931, 0.188, 23.448], [5.957, 7.354, 19.791], [4.18, 3.041, 21.441], [0.68, 7.772, 18.608], [4.182, 9.542, 23.023], [5.775, 1.284, 12.934], [7.679, 4.292, 23.026], [10.821, 4.71, 19.586], [2.465, 1.399, 19.848], [1.017, 5.649, 17.905], [4.182, 0.514, 21.634], [9.8, 6.534, 19.726], [9.43, 6.878, 21.924], [0.685, 8.293, 21.437], [8.758, 5.889, 16.091], [0.612, 8.146, 16.717], [0.682, 9.54, 23.025], [2.299, 4.037, 19.351], [4.183, 5.765, 21.637], [8.559, 3.782, 14.314], [5.891, 2.089, 19.859], [2.431, 6.878, 21.921], [8.299, 6.157, 13.481], [7.005, 2.822, 17.482], [4.717, 4.531, 18.61], [9.432, 8.247, 23.395], [9.431, 0.189, 23.453], [7.81, 2.246, 19.189], [10.887, 2.563, 15.364], [2.11, 9.387, 18.877], [0.683, 3.04, 21.444], [8.839, 1.722, 14.278], [0.661, 0.284, 19.488], [3.112, 5.608, 18.239], [5.669, 9.862, 19.847], [5.933, 1.629, 21.923], [4.183, 8.291, 21.439], [2.431, 5.438, 23.449], [5.931, 5.438, 23.45], [5.318, 8.286, 16.407], [2.432, 1.628, 21.925], [9.433, 2.998, 23.398], [2.478, 6.948, 19.745], [9.81, 9.246, 19.076], [9.428, 5.438, 23.452], [7.68, 5.764, 21.636], [9.455, 0.61, 15.981], [7.685, 8.293, 21.438], [2.431, 8.247, 23.392], [7.684, 0.516, 21.636], [2.433, 0.188, 23.451], [4.186, 8.615, 19.371], [0.681, 4.292, 23.028], [0.919, 1.283, 17.762], [7.435, 0.4, 18.248], [9.5, 1.338, 19.892], [9.434, 1.63, 21.927], [0.679, 5.764, 21.638], [2.872, 0.37, 17.396], [5.852, 6.225, 16.119], [4.981, 4.79, 14.137], [8.882, 6.495, 11.029], [4.23, 1.858, 17.468], [1.758, 0.385, 15.584], [5.841, 7.309, 11.216], [7.276, 5.508, 18.146], [1.687, 7.969, 14.402], [5.866, 9.892, 15.251], [1.406, 4.377, 15.521], [7.01, 4.593, 13.26], [9.255, 10.265, 11.969], [8.804, 8.499, 15.685], [4.117, 7.417, 14.845], [4.532, 9.792, 17.49]]}, "run_times": ["melt and quench of 2 cells with the learned potential PET-MAD, 64 runs (160 atoms): 2,010 to 4,848 s each on 4 vCPUs (AMD EPYC, Intel Xeon).", "r²SCAN relaxation, 128 runs (160 atoms): 110 to 1,041 s each on 16 vCPUs (AMD EPYC, Intel Xeon).", "HSE06 single point, 4 runs (160 atoms): 398 to 559 s each on 16 vCPUs (AMD EPYC)."]}